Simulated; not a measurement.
{"formula": "Cs2CaMgSb2", "space_group": "P-4m2", "property": "effective masses", "method": {"name": "r²SCAN+rVV10 without spin–orbit coupling or phonons, as the bare bands' conductivity masses, averaged over each edge's carriers at 300 K", "program": "The DFT code and BoltzTraP2 26.3.1", "known_error": "In our tests against HSE06 with spin–orbit coupling, r²SCAN's mean masses were 8% off for the electrons of 12 semiconductors and 13% off for the holes of nine, which were mostly too light."}, "notes": ["A carrier's mass is the harmonic mean over directions.", "The distance to the next band is the least at one k-point, among the states within 0.1 eV of the edge.", "Spin–orbit coupling on its heavy atoms can change the masses markedly.", "Spin–orbit coupling splits a degenerate valence top, and can make the holes' density-of-states mass lighter.", "The remaining notes are on the crystal's structure and ground state.", "The gap in r²SCAN+rVV10 is typically 20 to 30% too narrow, by our tests.", "With spin–orbit coupling a gap in r²SCAN+rVV10 is usually too narrow, so it needn't be nearer the real one than the gap without."], "structure": {"cell": {"a": 5.147, "c": 8.84}, "sites": [["Cs", "2g", 0, 0.5, 0.3624], ["Ca", "1a", 0, 0, 0], ["Mg", "1b", 0.5, 0.5, 0], ["Sb", "2g", 0, 0.5, 0.8134]], "relaxed_in": "r²SCAN+rVV10", "starting_structure": "a calculated one from the Open Quantum Materials Database"}, "values": {"electron_mass_mₑ": 0.27, "electron_masses_by_direction_mₑ": {"in the ab plane": 0.22, "along c": 0.45}, "electron_density_of_states_mass_mₑ": 0.27, "effective_density_of_conduction_states_at_300_K_per_cm3": 3.4e+18, "conduction_bottom_at": "Γ", "distance_to_the_next_conduction_band_eV": 0.52, "hole_mass_mₑ": 1.6, "hole_masses_by_direction_mₑ": {"in the ab plane": 1.2, "along c": 4.6}, "hole_density_of_states_mass_mₑ": 3.4, "effective_density_of_valence_states_at_300_K_per_cm3": 1.6e+20, "valence_top_at": "Z", "distance_to_the_next_valence_band_eV": 0.0}, "ground_state": {"method": "r²SCAN+rVV10", "program": "dft", "energy_above_hull_meV_per_atom": 7, "magnetic_order": "none"}, "notes_on_the_results": {"notes": ["Two bands meet at the valence top, to within 5 meV."]}, "run_times": {"this_property": ["r²SCAN+rVV10 single point with band energies (6 atoms, 75 k-points, bands at 32 k-points): 11 s on 4 vCPUs (Intel Xeon).", "r²SCAN+rVV10 single point with band energies, 5 runs (6 atoms, 75 k-points): from 10 s (bands at 164 k-points) to 20 s (bands at 320 k-points) on 16 vCPUs (Intel Xeon), summing to 75 s.", "BoltzTraP2, band interpolation and Boltzmann transport (6 atoms, 4 bands, 666 irreducible k-points): 13 s on 4 vCPUs (AMD EPYC).", "Together these used 22 vCPU-minutes."]}}